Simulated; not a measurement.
{"material": "amorphous TiO₂", "defect": "Co in place of Ti", "method": "These results are calculated by density functional theory, in the hybrid HSE06 unless a key names another functional. The film is modelled by 6 periodic cells, with no surface, which were chosen from 8 for a low energy and a wide gap. First the learned potential PET-MAD-S 1.6 quenched them from the melt at about 50 K/ps, with springs to keep hot anions from pairing. r²SCAN then aged each by keeping whichever of over 100 local disturbances lowered it, and r²SCAN+rVV10 relaxed it to zero stress. Plain r²SCAN then relaxed its atoms once more. Each site is a random Ti atom of a cell. The film only relaxes about the defect, and isn't melted or annealed with it, so an impurity that was there during growth may be bonded otherwise. Our plane-wave PAW DFT code relaxed each charge at fixed volume and spin, first in r²SCAN (500 eV) from distorted starts and from the neighbouring charges' structures, and then in HSE06 (450 eV) from the best of those, and at some sites also from the bond that two holes make in the cell with nothing added, at Γ. Spin–orbit coupling and zero-point motion are left out. Charged cells have Kumagai and Oba's correction, and vertical levels that of Gake et al., both in our own code, with the film's dielectric constants from perturbation theory in r²SCAN, at Γ in one to three of its cells. A carrier that is trapped away from the defect gets a point charge of its own, even in a neutral cell. Where such a neutral has one pair and no spin, the defect's point charge is shifted by the dipole of the ions' moves. With a distant carrier the correction is rough, and can be off by more than the error stated below.", "known_error": "In our tests, mostly on vacancies, H and main-group guests in oxides and nitrides, a site's thermodynamic level in HSE06 moved by 0.05 eV in VASP at the same structures (root mean square), by 0.2 in a cell four times as large, and by 0.2 with 60% more starts, which moved a mean of six sites by 0.1. Most hardly moved, and a few by 1 eV or more. Those starts moved HSE06's vertical levels by 0.4 eV, and formation energies in both HSE06 and r²SCAN by 0.2, apart from two sites in Si₃N₄. Where we compared them, HSE06's gaps of such cells lay from about 1.5 eV under measured ones (SiO₂ and AlN) to about 1 over (Nb₂O₅), so whether a level near an edge is in a real film's gap isn't settled.", "check_against_measurements": "In HSE06, eleven vertical levels in amorphous oxides were 0.9 eV from measured absorption, photoemission and detrapping energies (root mean square), which misses our bar of 0.6, though an absorption also has the attraction that these leave out. The error in a change was 1.2 eV, against 2.1 for predicting none. HSE06's thermodynamic levels in two silicate glasses failed against redox potentials in melts: under 80% of pairs were in order, and changes were worse than predicting none. A melt compensates each charge and these cells don't, and the errors follow the defect's charge, by about 1 eV for each unit.", "definitions": "A level is the Fermi level at which two relaxed charges are equal in energy, whatever barrier lies between them. A vertical level keeps the atoms of its first charge, and has no attraction between electron and hole. Each method's edges are its own highest filled and lowest empty levels of the same cell with nothing added. They can be tail states, and they and the film's own traps can lie on the miscoordinated atoms that a fast quench leaves. U is the level at which a charge gains an electron less that at which it loses one. It is given only at sites where every carrier is on or beside the defect, and the spin on the Co changes in both steps with no bond between anions made or broken, so its mean needn't be the difference of the mean levels. A carrier counts as spread if under about half of it lies in a sphere of 15 atoms' volume. So small a cell can't hold a shallow, hydrogen-like state. A state with no unpaired electron is spin-restricted. Each method has its own state of each charge, which is the lowest that it found before any correction, except that one with a spread carrier has to be 0.7 eV lower to count, and one with a carrier trapped elsewhere 0.5 eV. Charges that weren't tried can be lower, as the film itself can trap further carriers. A bond is any contact within 0.45 Å of the covalent radii's sum that no third atom bridges at over 80°. But two cations, or two anions, that have two N or O neighbours in common count as bonded only if they share a filled orbital near the gap. Formation energies have the Fermi level at the method's own valence edge, and exchange atoms with fcc Co and ω-Ti. They leave out what the glass itself gained, where undoing the defect shows a gain. If the Co held all the change, its formal valence would be the charge plus 4. An atom's spin or share is that in its Voronoi cell. Where a state lists contacts between the film's cations, two that have an N or O neighbour in common appear only if they share a filled orbital near the gap. A real bond can be missing from that list.", "charges_tried": ["+1", "0", "−1", "−2", "−3"], "site": "1 of 6", "place_angstrom": [7.0, 3.58, 0.18], "bonds_of_the_Ti_that_was_there_in_r2scan": "O at 1.80, O at 1.87, O at 1.92, O at 1.97, O at 2.02, O at 2.12 Å", "the_host_cells_atoms_by_number_of_bonds_in_r2scan": {"O": {"2": 14, "3": 55, "4": 3}, "Ti": {"4": 1, "5": 11, "6": 22, "7": 2}}, "structure_before_relaxing_made_from_the_r2scan_host": {"lattice_angstrom": [[10.664, 0.099, 0.021], [0.099, 10.546, 0.112], [0.021, 0.118, 11.075]], "positions_angstrom": {"O1": [8.8, 3.4, 10.56], "O2": [9.72, 7.33, 10.16], "O3": [4.75, 6.49, 8.78], "O4": [3.1, 1.81, 10.62], "O5": [5.94, 9.86, 2.09], "O6": [5.13, 2.06, 8.07], "O7": [6.82, 10.5, 8.27], "O8": [3.29, 4.92, 2.75], "O9": [7.16, 10.32, 5.16], "O10": [10.29, 5.09, 1.02], "O11": [1.79, 2.48, 8.04], "O12": [2.86, 7.14, 7.31], "O13": [4.77, 0.85, 5.67], "O14": [10.26, 10.37, 5.11], "O15": [7.7, 7.9, 4.35], "O16": [4.46, 7.49, 2.28], "O17": [3.17, 9.18, 0.49], "O18": [6.52, 1.99, 11.0], "O19": [8.03, 10.03, 11.21], "O20": [10.56, 7.24, 7.83], "O21": [1.97, 7.42, 9.89], "O22": [2.68, 9.36, 2.98], "O23": [3.44, 0.05, 8.22], "O24": [3.84, 6.53, 4.94], "O25": [1.55, 10.35, 9.68], "O26": [4.18, 1.03, 3.21], "O27": [5.15, 9.0, 4.48], "O28": [8.65, 10.0, 3.05], "O29": [1.54, 6.83, 1.8], "O30": [9.84, 3.79, 7.91], "O31": [1.67, 1.27, 3.7], "O32": [7.6, 3.96, 4.65], "O33": [9.68, 2.14, 3.57], "O34": [9.09, 7.87, 1.73], "O35": [2.23, 4.7, 11.14], "O36": [9.08, 6.11, 3.54], "O37": [8.79, 5.57, 6.03], "O38": [9.51, 9.46, 8.94], "O39": [1.17, 9.17, 7.6], "O40": [0.3, 9.16, 2.86], "O41": [4.83, 3.27, 4.34], "O42": [8.1, 3.45, 1.87], "O43": [4.47, 4.78, 6.66], "O44": [0.3, 9.07, 0.34], "O45": [8.47, 1.62, 6.17], "O46": [6.2, 7.94, 11.08], "O47": [2.41, 3.32, 5.16], "O48": [3.74, 4.14, 9.2], "O49": [6.92, 1.63, 3.42], "O50": [5.19, 10.28, 10.47], "O51": [0.47, 2.68, 10.43], "O52": [5.61, 3.86, 1.54], "O53": [7.49, 5.64, 0.33], "O54": [6.21, 4.44, 9.73], "O55": [10.56, 7.53, 4.98], "O56": [2.18, 8.62, 5.2], "O57": [6.32, 6.72, 5.97], "O58": [9.71, 1.13, 1.04], "O59": [5.24, 8.75, 7.02], "O60": [1.5, 4.92, 8.7], "O61": [6.12, 5.5, 3.34], "O62": [4.41, 6.05, 11.19], "O63": [0.78, 4.79, 3.56], "O64": [0.85, 3.05, 1.94], "O65": [8.29, 8.88, 6.92], "O66": [8.31, 1.38, 9.09], "O67": [10.45, 3.67, 5.52], "O68": [1.2, 5.61, 6.14], "O69": [10.38, 1.09, 7.86], "O70": [7.39, 6.85, 8.74], "O71": [2.15, 0.57, 5.9], "O72": [7.06, 3.81, 7.34], "Ti73": [9.82, 2.92, 1.1], "Ti74": [3.1, 5.91, 9.79], "Ti75": [6.64, 3.42, 3.13], "Ti76": [5.33, 3.8, 8.12], "Ti77": [3.32, 10.65, 10.24], "Ti78": [4.73, 5.55, 1.94], "Ti79": [8.93, 7.76, 8.34], "Ti80": [7.44, 5.97, 4.61], "Ti81": [0.98, 4.05, 7.27], "Ti82": [3.41, 1.68, 4.71], "Ti83": [3.72, 8.1, 3.95], "Ti84": [9.38, 8.11, 3.58], "Ti85": [5.81, 10.7, 3.7], "Ti86": [1.64, 8.59, 1.57], "Ti87": [0.62, 2.85, 3.87], "Ti88": [0.65, 8.61, 9.5], "Ti89": [4.6, 6.89, 6.95], "Ti90": [1.29, 10.05, 4.34], "Ti91": [9.83, 2.5, 9.2], "Ti92": [6.24, 6.41, 10.04], "Ti93": [1.54, 0.41, 7.6], "Ti94": [1.39, 4.95, 1.73], "Ti95": [1.28, 7.54, 6.52], "Ti96": [9.12, 6.42, 0.58], "Ti97": [3.77, 4.58, 4.9], "Ti98": [5.05, 0.29, 7.38], "Ti99": [10.35, 5.62, 4.93], "Ti100": [9.4, 9.91, 1.3], "Ti101": [5.06, 8.83, 0.93], "Ti102": [8.68, 0.77, 4.37], "Ti103": [2.23, 3.2, 9.84], "Ti104": [8.46, 3.6, 6.33], "Ti105": [6.75, 8.65, 5.86], "Ti106": [6.84, 0.49, 10.09], "Ti107": [8.76, 10.77, 7.73], "Co108": [7.0, 3.58, 0.18]}}, "gap_in_hse06_ev": 4.27, "gap_in_r2scan_ev": 3.01, "levels": [{"charges": "+1/0", "above_valence_edge_in_hse06_ev": 1.66, "below_conduction_edge_in_hse06_ev": 2.61, "above_valence_edge_in_r2scan_ev": 0.59, "notes_on_hse06": ["Here a carrier lies mainly on the film's atoms beyond the defect's first neighbours at charge +1, in a trap that the film has anyway or that the defect made."]}, {"charges": "0/−1", "above_valence_edge_in_hse06_ev": 1.51, "below_conduction_edge_in_hse06_ev": 2.76, "above_valence_edge_in_r2scan_ev": 1.22}, {"charges": "−1/−2", "above_valence_edge_in_hse06_ev": 2.77, "below_conduction_edge_in_hse06_ev": 1.5, "above_valence_edge_in_r2scan_ev": 2.74}, {"charges": "−2/−3", "above_valence_edge_in_hse06_ev": 3.68, "below_conduction_edge_in_hse06_ev": 0.59, "above_valence_edge_in_r2scan_ev": 3.0, "notes_on_hse06": ["Here a carrier lies mainly on the film's atoms beyond the defect's first neighbours at charge −3, in a trap that the film has anyway or that the defect made."]}, {"charges": "+1/−1", "above_valence_edge_in_hse06_ev": 1.58, "below_conduction_edge_in_hse06_ev": 2.69, "above_valence_edge_in_r2scan_ev": 0.9, "notes_on_hse06": ["Here a carrier lies mainly on the film's atoms beyond the defect's first neighbours at charge +1, in a trap that the film has anyway or that the defect made."]}], "vertical_levels": [{"from_charge": "0", "to_charge": "−1", "above_valence_edge_in_hse06_ev": 2.32, "below_conduction_edge_in_hse06_ev": 1.95}, {"from_charge": "−1", "to_charge": "0", "above_valence_edge_in_hse06_ev": 0.82, "below_conduction_edge_in_hse06_ev": 3.45}, {"from_charge": "−2", "to_charge": "−1", "above_valence_edge_in_hse06_ev": 1.65, "below_conduction_edge_in_hse06_ev": 2.62}], "u_by_charge_in_hse06_ev": {"−1": 1.26}, "states_in_hse06": [{"charge": "+1", "unpaired_electrons": 0, "carriers": "some trapped elsewhere in the film", "lowest_of_the_charges_tried_at_fermi_levels": "below 1.58 eV", "formation_energy_in_r2scan_ev": 6.58, "correction_included_in_hse06_ev": 0.02, "bonds_of_the_added_Co": "O at 1.83, O at 1.89, O at 1.89, O at 1.91, O at 1.92, O at 1.92 Å", "new_bonds_between_anions": ["O48–O60 at 1.44 Å"], "trapped_pairs": [{"what": "two holes, in a new bond", "mainly_on": [{"atom": "O48", "from_the_added_atom_angstrom": 4.2, "bonds": "O at 1.44, Ti at 1.99, Ti at 2.12, Ti at 2.21 Å"}, {"atom": "O60", "from_the_added_atom_angstrom": 5.6, "bonds": "O at 1.44, Ti at 2.01, Ti at 2.30 Å"}]}], "other_minima": [{"uncorrected_energy_over_this_in_hse06_ev": 0.83, "unpaired_electrons": 2, "carriers": "on or beside the defect"}, {"uncorrected_energy_over_this_in_hse06_ev": 1.08, "unpaired_electrons": 2, "carriers": "on or beside the defect"}, {"uncorrected_energy_over_this_in_hse06_ev": 1.25, "unpaired_electrons": 4, "carriers": "on or beside the defect"}, {"uncorrected_energy_over_this_in_hse06_ev": 1.29, "unpaired_electrons": 4, "carriers": "on or beside the defect"}, {"uncorrected_energy_over_this_in_hse06_ev": 1.5, "unpaired_electrons": 4, "carriers": "on or beside the defect"}], "unpaired_electrons_tried_in_either_method": [0, 2, 4], "starts": {"HSE06": 7, "r²SCAN": 21}, "largest_force_ev_per_angstrom": 0.026, "relaxed_positions_of_atoms_that_moved_over_0.15_angstrom": {"O1": [8.77, 3.56, 10.46], "O6": [5.29, 2.01, 8.42], "O8": [3.23, 4.88, 2.55], "O12": [2.91, 7.2, 7.17], "O13": [4.78, 1.02, 5.95], "O18": [6.67, 2.1, 11.11], "O26": [4.19, 0.93, 3.43], "O30": [9.97, 3.8, 7.76], "O35": [2.14, 4.72, 11.02], "O43": [4.71, 4.8, 6.74], "O47": [2.53, 3.37, 5.54], "O48": [3.55, 4.15, 9.01], "O60": [2.42, 4.83, 8.43], "O67": [10.56, 3.54, 5.45], "O68": [1.08, 5.54, 6.31], "O72": [7.2, 3.69, 7.36], "Ti73": [9.75, 2.94, 0.96], "Ti74": [3.1, 6.02, 9.9], "Ti76": [5.57, 3.73, 8.19], "Ti81": [1.09, 3.79, 6.87], "Ti82": [3.46, 1.69, 4.87], "Ti87": [0.55, 2.75, 3.67], "Ti91": [9.73, 2.62, 9.11], "Ti97": [3.91, 4.6, 5.12], "Ti98": [5.08, 0.3, 7.54], "Ti103": [2.12, 3.13, 9.94], "Ti106": [6.78, 0.72, 10.15], "Co108": [7.08, 3.74, 0.24]}}, {"charge": "0", "unpaired_electrons": 1, "carriers": "on or beside the defect", "formation_energy_in_r2scan_ev": 7.17, "bonds_of_the_added_Co": "O at 1.74, O at 1.79, O at 1.85, O at 1.88, O at 1.90, O at 1.92 Å", "atoms_with_most_spin": [{"atom": "Co108", "spin": 0.89}, {"atom": "O18", "spin": 0.1, "from_the_added_atom_angstrom": 1.7, "bonds": "Co at 1.74, Ti at 1.77 Å"}], "other_minima": [{"uncorrected_energy_over_this_in_hse06_ev": 0.48, "unpaired_electrons": 3}, {"uncorrected_energy_over_this_in_hse06_ev": 0.52, "unpaired_electrons": 5}, {"uncorrected_energy_over_this_in_hse06_ev": 0.82, "unpaired_electrons": 3, "carriers": "some trapped elsewhere in the film"}, {"uncorrected_energy_over_this_in_hse06_ev": 1.57, "unpaired_electrons": 1, "carriers": "some trapped elsewhere in the film"}], "unpaired_electrons_tried_in_either_method": [1, 3, 5], "starts": {"HSE06": 5, "r²SCAN": 16}, "largest_force_ev_per_angstrom": 0.014, "relaxed_positions_of_atoms_that_moved_over_0.15_angstrom": {"O3": [4.89, 6.31, 8.63], "O4": [3.03, 1.9, 10.71], "O6": [5.46, 1.97, 8.76], "O7": [6.91, 10.52, 8.42], "O12": [2.88, 6.88, 7.52], "O13": [4.67, 1.36, 6.2], "O18": [6.74, 2.17, 11.2], "O19": [7.97, 10.17, 11.21], "O23": [3.41, 0.23, 8.36], "O26": [4.21, 0.84, 3.6], "O31": [1.57, 1.15, 3.79], "O39": [1.27, 9.1, 7.72], "O41": [4.96, 3.37, 4.11], "O43": [4.47, 4.6, 6.52], "O47": [2.47, 3.22, 4.99], "O52": [5.73, 3.96, 1.46], "O59": [5.29, 9.12, 7.03], "O61": [6.19, 5.62, 3.26], "O71": [2.15, 0.42, 5.99], "Ti74": [3.07, 5.99, 9.44], "Ti76": [5.45, 3.66, 8.39], "Ti77": [3.3, 10.76, 10.35], "Ti78": [4.78, 5.58, 1.75], "Ti82": [3.3, 1.51, 4.99], "Ti85": [5.92, 10.64, 3.62], "Ti89": [4.58, 6.35, 6.74], "Ti93": [1.49, 0.35, 7.75], "Ti95": [1.36, 7.45, 6.61], "Ti97": [3.75, 4.49, 4.58], "Ti98": [5.08, 0.31, 7.58], "Ti106": [6.77, 0.76, 10.14], "Co108": [7.2, 3.72, 0.29]}}, {"charge": "−1", "unpaired_electrons": 0, "carriers": "on or beside the defect", "lowest_of_the_charges_tried_at_fermi_levels": "above 1.58 eV and below 2.77 eV", "formation_energy_in_r2scan_ev": 8.39, "correction_included_in_hse06_ev": 0.08, "bonds_of_the_added_Co": "O at 1.82, O at 1.86, O at 1.88, O at 1.88, O at 1.91, O at 1.93 Å", "other_minima": [{"uncorrected_energy_over_this_in_hse06_ev": 0.25, "unpaired_electrons": 4}, {"uncorrected_energy_over_this_in_hse06_ev": 0.49, "unpaired_electrons": 2}], "unpaired_electrons_tried_in_either_method": [0, 2, 4], "starts": {"HSE06": 3, "r²SCAN": 19}, "largest_force_ev_per_angstrom": 0.017, "relaxed_positions_of_atoms_that_moved_over_0.15_angstrom": {"O1": [8.85, 3.55, 10.53], "O3": [4.88, 6.34, 8.63], "O6": [5.45, 1.96, 8.76], "O12": [2.88, 6.87, 7.51], "O13": [4.67, 1.36, 6.19], "O18": [6.76, 2.12, 11.22], "O23": [3.41, 0.22, 8.36], "O26": [4.22, 0.85, 3.6], "O31": [1.57, 1.14, 3.78], "O39": [1.27, 9.09, 7.72], "O41": [4.97, 3.39, 4.1], "O43": [4.47, 4.61, 6.52], "O47": [2.47, 3.2, 4.97], "O52": [5.71, 3.97, 1.46], "O56": [2.21, 8.49, 5.27], "O59": [5.28, 9.11, 7.03], "O61": [6.21, 5.63, 3.24], "O71": [2.14, 0.41, 5.98], "Ti74": [3.08, 5.98, 9.46], "Ti76": [5.45, 3.66, 8.39], "Ti77": [3.3, 10.76, 10.35], "Ti78": [4.77, 5.56, 1.75], "Ti82": [3.3, 1.5, 4.99], "Ti85": [5.93, 10.64, 3.62], "Ti89": [4.58, 6.35, 6.74], "Ti93": [1.48, 0.35, 7.75], "Ti95": [1.36, 7.44, 6.6], "Ti97": [3.76, 4.48, 4.57], "Ti98": [5.08, 0.3, 7.58], "Ti106": [6.76, 0.79, 10.17], "Co108": [7.19, 3.76, 0.28]}}, {"charge": "−2", "unpaired_electrons": 3, "carriers": "on or beside the defect", "lowest_of_the_charges_tried_at_fermi_levels": "above 2.77 eV and below 3.68 eV", "formation_energy_in_r2scan_ev": 11.12, "correction_included_in_hse06_ev": 0.21, "bonds_of_the_added_Co": "O at 1.93, O at 1.98, O at 2.04, O at 2.07, O at 2.14, O at 2.15 Å", "atoms_with_most_spin": [{"atom": "Co108", "spin": 2.7}], "other_minima": [{"uncorrected_energy_over_this_in_hse06_ev": 0.71, "unpaired_electrons": 1}], "unpaired_electrons_tried_in_either_method": [1, 3], "starts": {"HSE06": 3, "r²SCAN": 12}, "largest_force_ev_per_angstrom": 0.036, "relaxed_positions_of_atoms_that_moved_over_0.15_angstrom": {"O1": [8.89, 3.48, 10.45], "O30": [9.83, 3.69, 7.78], "O41": [4.62, 3.32, 4.5], "O42": [8.25, 3.47, 1.9], "O47": [2.31, 3.31, 5.41], "O54": [6.21, 4.55, 9.61], "O60": [1.4, 4.76, 8.58], "Ti73": [9.86, 2.94, 0.95], "Ti74": [3.16, 5.88, 9.94], "Ti75": [6.82, 3.44, 2.98], "Ti81": [1.0, 3.91, 7.12], "Ti97": [3.64, 4.62, 5.09]}}, {"charge": "−3", "unpaired_electrons": 4, "carriers": "some trapped elsewhere in the film", "lowest_of_the_charges_tried_at_fermi_levels": "above 3.68 eV", "formation_energy_in_r2scan_ev": 14.12, "correction_included_in_hse06_ev": 0.41, "bonds_of_the_added_Co": "O at 1.93, O at 1.97, O at 2.03, O at 2.08, O at 2.11, O at 2.15 Å", "atoms_with_most_spin": [{"atom": "Co108", "spin": 2.69}, {"atom": "Ti74", "spin": 0.85, "from_the_added_atom_angstrom": 4.7, "bonds": "O at 1.95, O at 2.02, O at 2.04, O at 2.05, O at 2.10, O at 2.27 Å"}], "other_minima": [{"uncorrected_energy_over_this_in_hse06_ev": 0.0, "unpaired_electrons": 2}, {"uncorrected_energy_over_this_in_hse06_ev": 0.36, "unpaired_electrons": 2}], "unpaired_electrons_tried_in_either_method": [0, 2, 4], "starts": {"HSE06": 4, "r²SCAN": 15}, "largest_force_ev_per_angstrom": 0.036, "relaxed_positions_of_atoms_that_moved_over_0.15_angstrom": {"O1": [8.89, 3.48, 10.43], "O6": [5.2, 2.04, 8.25], "O8": [3.21, 4.9, 2.62], "O13": [4.75, 0.95, 5.82], "O20": [10.48, 7.18, 7.71], "O41": [4.57, 3.34, 4.49], "O42": [8.26, 3.47, 1.9], "O47": [2.29, 3.29, 5.47], "O60": [1.52, 4.8, 8.57], "O62": [4.51, 5.95, 11.22], "Ti73": [9.87, 2.96, 0.92], "Ti75": [6.83, 3.44, 2.97], "Ti81": [1.03, 3.91, 7.14], "Ti97": [3.6, 4.63, 5.14]}}]}